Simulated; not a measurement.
{"formula": "LaY3O6", "space_group": "C2", "property": "doping limits", "method": {"name": "r²SCAN supercells of the charged native defects, at one k-point, corrected for their size, and set against HSE06's band edges", "program": "VASP 6.6.1, with our DFT code for the band edges and the permittivity, and pydefect 0.10.1 for the correction", "known_error": "Where two crystals' limits differed by 0.75 eV or more, the one with the lower value had reached the higher measured carrier density in 26 of 26 p-type pairs, mostly against three oxides, and 36 of 47 n-type ones, and in wide gaps the limits can be too hopeful by 0.7 eV or more."}, "notes": ["The limits are from vacancies of La, Y and O; interstitial La, Y and O; the antisites O on La, O on Y, La on O and Y on O. Of the sites of Y and O, only three each were calculated. Net charges are in brackets, with any spin. With its electrons paired, each is taken at its usual charges, or, if it has none, at growing charges of both signs, up to one that is too great for it, and beyond 4 only as far as its ions' full charges lead. Unpaired electrons are tried where one of those states has a level for them. A listed state needn't be the defect's stable one anywhere in the gap, and at a high charge may include carriers that the host traps beside it. The supercell has 80 atoms, and its images lie 10.8 Å apart. There, at one mean-value k-point, away from Γ, VASP relaxed 146 defect structures with PBEsol, and then, with r²SCAN, each defect's best at each charge that it held. A relaxation stops, often at its first step in the second functional, once it is predicted to gain under 4 meV more in the first or 8 meV in the second, and that gain is counted. One that runs out of steps may have up to 50 meV left. The size correction (after Kumagai and Oba) uses a static permittivity of 14.0 to 14.2 by axis.", "A limit is the Fermi level at which the first of these native defects costs nothing, and says nothing of whether a dopant dissolves or is shallow.", "The remaining notes are on the crystal's structure and ground state.", "The gap in r²SCAN is typically 20 to 30% too narrow, by our tests."], "caution": "Some of these results are doubtful; see the notes after them.", "values": {"host_band_gap_eV": 5.19, "p_type_limit_above_valence_band_eV": 0.64, "n_type_limit_below_conduction_band_eV": 0.04, "growth_for_these_limits": "the best for each doping", "are_only_lower_bounds": true}, "structure": {"cell": {"a": 15.293, "b": 10.789, "c": 10.785, "beta": 134.85}, "sites": [["La", "2a", 0, 0, 0], ["La", "2a", 0, 0.4939, 0], ["La", "4c", 0.03, 0.7764, 0.2831], ["Y", "2b", 0, 0.0609, 0.5], ["Y", "2b", 0, 0.5543, 0.5], ["Y", "4c", 0.0344, 0.2758, 0.7812], ["Y", "4c", 0.2415, 0.2789, 0.7386], ["Y", "4c", 0.2485, 0.5261, 0.9667], ["Y", "4c", 0.2487, 0.0262, 0.5339], ["Y", "4c", 0.2497, 0.2742, 0.249], ["O", "4c", 0.1056, 0.4049, 0.7045], ["O", "4c", 0.114, 0.1517, 0.0087], ["O", "4c", 0.1152, 0.1755, 0.4747], ["O", "4c", 0.1156, 0.9096, 0.5266], ["O", "4c", 0.1232, 0.3699, 0.2684], ["O", "4c", 0.1227, 0.6482, 0.2189], ["O", "4c", 0.123, 0.6698, 0.7568], ["O", "4c", 0.1317, 0.8761, 0.993], ["O", "4c", 0.1519, 0.1361, 0.7811], ["O", "4c", 0.1534, 0.6302, 0.5256], ["O", "4c", 0.1565, 0.4112, 0.0219], ["O", "4c", 0.1591, 0.9171, 0.2917]], "relaxed_in": "r²SCAN", "starting_structure": "a guess, made by putting other elements into another crystal's structure, and relaxing or resizing it with learned potentials"}, "ground_state": {"method": "r²SCAN", "program": "our DFT code", "energy_above_hull_meV_per_atom": 22, "magnetic_order": "none"}, "notes_on_the_results": {"notes": ["Aligned by the mean electrostatic potential, HSE06's valence-band top lies 0.72 eV below r²SCAN's, and its conduction-band bottom 0.29 eV above r²SCAN's, whose gap is 4.18 eV with the supercell's settings. The chemical potentials are bounded by the crystal's competing phases, calculated in our DFT code with r²SCAN at 0 K, and by O₂ at 1000 K and 1 bar, with free energies from CODATA and the NIST-JANAF tables. Any lower form of its own formula is ignored. These energies put the crystal 22 meV per atom above its competing phases of other formulas, which is within the functional's error, so it is taken as level with them, which narrows the chemical potentials' range or fixes them.", "p-type limit: 0.64 eV, counted from the valence-band top into the gap. With the Fermi level there, the O vacancy (2+) costs nothing. This is with chemical potentials, counted from the elements at 0 K, of −7.56 eV for La, −8.03 eV for Y and −1.10 eV for O, in equilibrium with O₂ gas at 1000 K and 1 bar, solid La₂O₃ from the Materials Project and solid Y₂O₃ from the Materials Project.", "In that growth, with the Fermi level at the valence-band top, the formation energies, in the order in which the donors would pin it, are −1.27 eV for the O vacancy (2+), −0.06 eV for interstitial Y (3+), 0.26 eV for interstitial La (3+), 0.94 eV for La on O (5+), 1.02 eV for Y on O (5+), 2.64 eV for Y on O (4+, spin 1/2), 3.38 eV for La on O (4+, spin 1/2), 1.70 eV for the O vacancy (+, spin 1/2), 5.44 eV for Y on O (3+), 3.98 eV for interstitial La (2+, spin 1/2), 4.00 eV for interstitial Y (2+, spin 1/2), 6.46 eV for La on O (3+), 5.22 eV for O on Y (2+, spin 1/2), 9.14 eV for Y on O (2+, spin 1/2), 9.95 eV for La on O (2+, spin 1/2), 5.28 eV for O on Y (+, spin 1), 5.35 eV for O on La (+, spin 1), 13.45 eV for Y on O (+, spin 1) and 14.12 eV for La on O (+). For a lower form of La on O (3+) there is only a rough estimate from PBEsol, by which it would pin the Fermi level later. Around the O vacancy (2+), its 4 nearest Y (at first 2.25 to 2.40 Å away) move about 0.2 Å outwards.", "n-type limit: 0.04 eV, counted from the conduction-band bottom into the gap. With the Fermi level there, interstitial O (2−) costs nothing. The mean of this limit and that from DD-RSH-CAM's edge is too near zero to tell whether n-type doping is hindered. This is with chemical potentials, counted from the elements at 0 K, of 0.00 eV for La, −0.47 eV for Y and −6.14 eV for O, in equilibrium with elemental La, solid La₂O₃ from the Materials Project and solid Y₂O₃ from the Materials Project.", "In that growth, with the Fermi level at the conduction-band bottom, the formation energies, in the order in which the acceptors would pin it, are −0.07 eV for interstitial O (2−), 2.04 eV for the Y vacancy (3−), 3.69 eV for O on Y (5−), 3.76 eV for O on La (5−), 2.28 eV for the La vacancy (3−), 4.94 eV for Y on O (4−, spin 5/2), 6.04 eV for La on O (4−, spin 1/2), 6.30 eV for O on Y (4−, spin 1/2), 4.80 eV for Y on O (3−, spin 2), 6.66 eV for O on La (4−, spin 1/2), 5.66 eV for La on O (3−, spin 1), 5.04 eV for Y on O (2−, spin 1/2), 5.52 eV for La on O (2−, spin 1/2), 8.51 eV for O on Y (3−), 5.82 eV for the Y vacancy (2−, spin 1/2), 8.84 eV for O on La (3−), 5.93 eV for the La vacancy (2−, spin 1/2), 3.56 eV for interstitial O (−, spin 1/2), 5.20 eV for Y on O (−, spin 1), 5.68 eV for La on O (−, spin 1), 11.72 eV for O on Y (2−, spin 1/2), 12.40 eV for O on La (2−, spin 1/2), 14.80 eV for O on Y (−) and 15.10 eV for O on La (−). Where a defect costs more at a greater charge, by these energies it never takes that charge with the Fermi level in the gap. Interstitial O (2−) has 2 Y at 2.22 to 2.25 Å, 2 La at 2.34 Å and 2 O at 2.69 Å.", "HSE06 often falls short in a gap this wide. DD-RSH-CAM, a hybrid whose exact exchange follows the crystal's screening in r²SCAN, puts the band edges 6.6 eV apart, by our DFT code and without spin–orbit coupling. In oxides that is often 0.5 eV or more too wide. With its edges in place of HSE06's, the same defects would give a p-type limit of 1.61 eV and an n-type limit of 0.43 eV. In our tests on four oxides and nitrides, published n-type limits lay within about 0.2 eV of DD-RSH-CAM's, and three p-type ones between the two hybrids'.", "O on La (3+), O on La (2+) and O on Y (3+) are left out, since each doesn't hold that charge here, and takes electrons from the valence band or from distant atoms. Whether a defect holds a charge was tested only in PBEsol or r²SCAN, so a state that is left out might be held with the Fermi level between r²SCAN's band edge and HSE06's. The p-type limit lies beyond r²SCAN's own band edge, so such a state could pin the Fermi level sooner. One of the runs for each of O on La (5−), O on La (2−, spin 1/2), O on Y (3−), O on Y (5−) and Y on O (2−, spin 1/2) gave no usable energy, so a cheaper form may have been missed.", "A self-trapped electron in the perfect crystal, which isn't counted here, costs nothing with the Fermi level 0.42 eV below the conduction-band bottom, so by this method it pins the Fermi level there first.", "A separate study of La on Y found a state at a charge of −1 that isn't counted here. In the same growth it would put the n-type limit at 0.26 eV, so the one that is given may be too hopeful."]}, "run_times": {"this_property": ["Our DFT code, r²SCAN single point (40 atoms, 24 k-points): 25 s on 16 vCPUs (Intel Xeon).", "Our DFT code, HSE06 single point with band energies (40 atoms, 2×2×2 k-mesh, bands at 1 k-point): 6.3 min on 16 vCPUs (Intel Xeon).", "Our DFT code, r²SCAN single point with band energies (40 atoms, 3×3×3 k-mesh, bands at 4 k-points): 33 s on 16 vCPUs (Intel Xeon).", "Our DFT code, r²SCAN DFPT Γ-point phonons, permittivity and Born charges with their ground state (40 atoms, 24 k-points, further k-points of its own for the field's response): 4.6 min on 16 vCPUs (AMD EPYC).", "pydefect, finite-size charge corrections, 191 runs: 2 to 4 s each on 4 vCPUs, summing to 8.4 min.", "Our DFT code, r²SCAN DFPT permittivity and Born charges with their ground state (40 atoms, 24 k-points, further k-points of its own for the field's response): 84 s on 16 vCPUs (Intel Xeon).", "Our DFT code, RPA@r²SCAN dielectric matrix at one q-point with its ground state (40 atoms, 1 k-point, 2,631 empty bands, 100 eV screening cutoff): 2.4 min on 16 vCPUs (Intel Xeon).", "Our DFT code, DD-RSH-CAM single point (40 atoms, 2×2×2 k-mesh): 5.9 min on 16 vCPUs (Intel Xeon).", "Our DFT code, DD-RSH-CAM's screened stand-in single point with band energies (40 atoms, 2×2×2 k-mesh, bands at 1 k-point): 5.3 min on 16 vCPUs (Intel Xeon).", "Its runs, timed or not, include those on the perfect crystal, and any on an element, but not those behind its hull of competing phases."]}}